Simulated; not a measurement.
{"formula": "La2Ir4CuAs3", "space_group": "P-4m2", "property": "relaxed structure and formation energy", "method": {"name": "r²SCAN", "program": "our DFT code", "known_error": "On compounds other than oxides and halides in our tests, it missed measured formation enthalpies by 0.06 eV per atom and volumes by 1.6% on average. Its competing phases and elements may have used any of our builds. Put on one zero, their energies agreed within 0.13 meV per atom in nine of ten, but about one magnetic run in fifty ended in another state."}, "notes": ["A learned potential took the relaxation's first steps, and DFT finished it. No distortion of lower symmetry was looked for, except any that an order of spins or orbitals brings, so the crystal may be unstable against one.", "The values with spin–orbit coupling rest on a further run, with no atom moved. All the others leave it out. In our tests on six compounds, our DFT code and VASP differed by 0.01 eV per atom on average in the coupling's effect on the formation energy.", "The hull is built from a list of measured and predicted phases of these elements, in the same method. Most of those were relaxed by a learned potential and then loosely by DFT, which in a few left the potential's cell as it was.", "In our tests the cohesive energies of 22 transition metals missed by 0.4 eV per atom on average, and a compound carries its elements' errors in proportion.", "The states at the Fermi level are averaged over about 0.1 eV.", "A label such as Ir1 counts that element's sites, in the structure's order.", "The formation energy is relative to double hcp La, fcc Ir, fcc Cu and black As (not its usual form).", "Our list of phases has no other structure of this formula, so none was compared."], "structure": {"cell": {"a": 4.228, "c": 10.217}, "sites": [["La", "2g", 0, 0.5, 0.2592], ["Ir", "1a", 0, 0, 0], ["Ir", "1b", 0.5, 0.5, 0], ["Ir", "2g", 0, 0.5, 0.6277], ["Cu", "1c", 0.5, 0.5, 0.5], ["As", "1d", 0, 0, 0.5], ["As", "2g", 0, 0.5, 0.8628]], "relaxed_in": "r²SCAN", "before_relaxation": {"source": "a calculated one from the Alexandria database", "space_group": "P-4m2", "cell": {"a": 4.248, "c": 10.324}, "sites": [["La", "2g", 0, 0.5, 0.2593], ["Ir", "1a", 0, 0, 0], ["Ir", "1b", 0.5, 0.5, 0], ["Ir", "2g", 0, 0.5, 0.6292], ["Cu", "1c", 0.5, 0.5, 0.5], ["As", "1d", 0, 0, 0.5], ["As", "2g", 0, 0.5, 0.863]]}}, "values": {"formation_energy_eV_per_atom": -0.801, "energy_above_hull_meV_per_atom": 18, "cohesive_energy_eV_per_atom": 5.69, "band_gap_eV": 0.0, "states_at_fermi_level_per_eV_per_atom": 0.32, "unenhanced_sommerfeld_coefficient_mJ_per_K2_per_mol_of_atoms": 0.75, "density_g_per_cm3": 12.14, "volume_Å3_per_atom": 18.27, "magnetic_order": "none", "formation_energy_with_spin_orbit_eV_per_atom": -0.784, "band_gap_with_spin_orbit_eV": 0.0, "states_at_fermi_level_with_spin_orbit_per_eV_per_atom": 0.35, "dimensions_of_bonding": 3, "is_polar": false, "nearest_neighbours_Å": {"Ir–As": 2.4, "Ir–Cu": 2.48, "La–Ir": 3.21}, "neighbours": {"La": "8 Ir (4 at 3.21 and 4 at 3.39 Å), 6 As at 3.24 Å and 2 Cu at 3.24 Å [LaAs₆ trigonal prism; 1 more As at 4.05 Å]", "Ir1 and Ir2": "4 As at 2.54 Å, 4 Ir at 2.99 Å and 4 La at 3.39 Å [IrAs₄ tetrahedron]", "Ir3": "3 As (1 at 2.40 and 2 at 2.48 Å), 2 Cu at 2.48 Å and 4 La at 3.21 Å", "Cu": "4 Ir at 2.48 Å, 4 As at 2.99 Å and 4 La at 3.24 Å", "As1": "4 Ir at 2.48 Å, 4 Cu at 2.99 Å and 4 La at 3.24 Å", "As2": "5 Ir (1 at 2.40 and 4 at 2.54 Å) and 4 La at 3.24 Å"}, "lowest_mixture_of_other_formulas": [{"formula": "LaAs", "space_group": "Fm-3m", "share_of_atoms": 0.4, "formation_energy_eV_per_atom": -1.838, "structure_is_from": "the Materials Project"}, {"formula": "Ir", "share_of_atoms": 0.35}, {"formula": "IrAs2", "space_group": "P2_1/c", "share_of_atoms": 0.15, "formation_energy_eV_per_atom": -0.555, "structure_is_from": "the Materials Project"}, {"formula": "Cu", "share_of_atoms": 0.1}], "energy_above_that_mixture_meV_per_atom": 18}, "notes_on_the_results": {"notes": ["Through its 6 As, La shares faces with 2 La, edges with 2 La, 9 Ir and 2 Cu, and corners with 8 La (La–As–La 125 to 135°), 10 Ir and 4 Cu. Through their 4 As, Ir1 and Ir2 each share edges with 4 La and 4 Ir, and corners with 8 La and 8 Ir (Ir–As–Ir 113 to 124°). Through its 3 As, Ir3 shares edges with 5 La and 2 Cu, and corners with 2 La, 10 Ir (Ir–As–Ir 106 to 124°) and 4 Cu. Through its 4 As, Cu shares edges with 4 La, 4 Ir and 4 Cu, and corners with 8 La, 8 Ir and 4 Cu (Cu–As–Cu 180°).", "No lower state came from starting with parallel spins."]}, "run_times": {"relaxation_and_ground_state": ["The learned potential PET-MAD, first guess at the structure, which DFT may not use (10 atoms): 17 s on 4 vCPUs (AMD EPYC).", "Our DFT code, r²SCAN single point, 5 runs (10 atoms): from 12 s (196 k-points, light settings) to 33 s (486 k-points) on 4 vCPUs (AMD EPYC), summing to 1.8 min.", "Our DFT code, r²SCAN relaxation (10 atoms, 200 k-points, 7 steps): 29 s on 4 vCPUs (AMD EPYC).", "Our DFT code, r²SCAN single point with band energies (10 atoms, 256 k-points, bands at 126 k-points): 14 s on 16 vCPUs (AMD EPYC).", "Our DFT code, r²SCAN single point with density of states (10 atoms, 147 k-points, 1,176-point k-mesh for the density of states): 28 s on 4 vCPUs (AMD EPYC).", "Our DFT code, r²SCAN+SOC single point with density of states (10 atoms, 147 k-points, 1,176-point k-mesh for the density of states): 53 s on 16 vCPUs (AMD EPYC).", "Together these used 30 vCPU-minutes."]}}